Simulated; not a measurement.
{"formula": "BaTi6O13", "space_group": "P-1", "property": "quasiparticle band gap", "method": {"name": "G₀W₀ from r²SCAN with the DFT code's correction for the incomplete basis, without phonons or spin–orbit coupling, but for the values that name the coupling", "program": "The DFT code, with the basis correction from", "known_error": "In our tests on 28 compounds of Ti, V or Cr, G₀W₀ from r²SCAN with the basis correction and the self-energy's diagonal alone missed 9 measured band gaps by 0.3 eV on average (by 6% in the median) and by 0.9 at worst, and was too wide in 7 and too narrow in 2. It lay from 0.27 eV below to 2.61 eV above the 19 measured optical gaps, which excitons can lower, and differed from them by 32% in the median. Spin–orbit coupling was included in 24 of those tests."}, "notes": ["For the gap with spin–orbit coupling, each band edge is moved as the coupling moves it in r²SCAN.", "Excitons absorb light below this gap: by some tens of meV in a covalent semiconductor, by up to several tenths of an eV in an oxide, and by 1 to 4 eV where molecular ions or separate groups, such as NO₂⁻ or VO₄³⁻, hold them.", "Coordinates of k are in the reciprocal axes of the conventional cell."], "caution": "Some of these results are doubtful; see the notes after them.", "values": {"band_gap_eV": 4.28, "gap_type": "indirect, but nearly direct", "valence_top_at": "zone-boundary point k = (0, 0, 0.5)", "conduction_bottom_at": "zone-boundary point k = (0.5, 0.5, 0)", "least_direct_gap_eV": 4.32, "least_direct_gap_at": "zone-boundary point k = (0, 0, 0.5)", "numerical_error_eV": 0.25, "quasiparticle_weight_at_valence_top": 0.73, "quasiparticle_weight_at_conduction_bottom": 0.74, "gap_between_the_same_states_in_r²SCAN_eV": 3.14, "gap_between_the_same_states_with_bare_exchange_eV": null, "band_gap_with_spin_orbit_eV": 4.28, "least_direct_gap_with_spin_orbit_eV": 4.32}, "structure": {"cell": {"a": 7.481, "b": 7.538, "c": 9.893, "alpha": 72.44, "beta": 74.54, "gamma": 60.98}, "sites": [["Ba", "2i", 0.1757, 0.0313, 0.1307], ["Ti", "2i", 0.0919, 0.1554, 0.503], ["Ti", "2i", 0.1813, 0.3715, 0.7517], ["Ti", "2i", 0.2548, 0.5079, 0.2793], ["Ti", "2i", 0.2908, 0.5411, 0.9809], ["Ti", "2i", 0.3692, 0.7247, 0.5028], ["Ti", "2i", 0.4218, 0.9164, 0.7682], ["O", "2i", 0.0472, 0.4147, 0.3743], ["O", "2i", 0.0628, 0.6754, 0.1405], ["O", "2i", 0.1017, 0.8739, 0.5995], ["O", "2i", 0.1302, 0.542, 0.8721], ["O", "2i", 0.1909, 0.7115, 0.3767], ["O", "2i", 0.2236, 0.1513, 0.6397], ["O", "2i", 0.2406, 0.8288, 0.8904], ["O", "2i", 0.3317, 0.9899, 0.3875], ["O", "2i", 0.3442, 0.2925, 0.1395], ["O", "2i", 0.3734, 0.1308, 0.853], ["O", "2i", 0.3818, 0.4457, 0.6092], ["O", "2i", 0.4446, 0.5828, 0.117], ["O", "2i", 0.4827, 0.2763, 0.3666]], "relaxed_in": "r²SCAN", "starting_structure": "a measured one from the Crystallography Open Database"}, "ground_state": {"method": "r²SCAN", "program": "dft", "energy_above_hull_meV_per_atom": 1, "band_gap_eV": 3.14, "magnetic_order": "none"}, "notes_on_the_results": {"notes": ["Other k-points, in another valley or along a flat band, lie so near an edge in energy that whether the gap is direct is too close to tell. Taken at face value, the conduction band is about as high at the zone-boundary point k = (0, 0.5, 0.5) as at the zone-boundary point k = (0.5, 0.5, 0).", "In r²SCAN the conduction-band bottom is at the zone-boundary point k = (0, 0.5, 0.5), where G₀W₀'s band is too near its own bottom to tell which is lower.", "On 12 k-points, with the screening and the empty bands cut off at 100 eV, G₀W₀'s gap is an unconverged 4.39 eV between the final edge states. Extrapolating the mesh, from 4 and 12 points, changes that by −0.01 eV. The DFT code's own correction for the incomplete basis, taken from two further runs on that finer mesh, one without it and one with it and with the program's own choice of bands and screening cutoff, changes it by −0.11 eV. An edge lies between the mesh's points, where the correction is interpolated. The numerical error is about ±0.25 eV, mostly from the basis. The basis's share of that error isn't measured for this crystal, but is taken as 40% of the correction, and at least 0.25 eV.", "An edge lies at a k-point that only the coarser mesh has, so the gap with bare exchange isn't given.", "The compact d levels of Ti converge very slowly with the basis in GW, so where they form a band edge, the gap rests on the DFT code's correction for that basis, and may be off by a few tenths of an eV. Its accuracy isn't established for Ti, where the error may be larger.", "Spin–orbit coupling changes r²SCAN's gap by under 0.02 eV.", "As is usual, this G₀W₀ takes only the self-energy's diagonal, and linearises the quasiparticle equation. The weights Z are from the runs without the basis correction.", "The DFT code gives the quasiparticle levels and their correction for the basis, and our own scripts extrapolate them in k-points and interpolate them onto a denser mesh of k-points."]}, "run_times": {"this_property": ["G₀W₀@r²SCAN quasiparticle energies with their ground state (40 atoms, 4 k-points, 1,205 bands, 100 eV screening cutoff): 30 s on 16 vCPUs (AMD EPYC).", "G₀W₀@r²SCAN quasiparticle energies with their ground state (40 atoms, 12 k-points, 1,205 bands, 100 eV screening cutoff): 77 s on 60 vCPUs (Intel Xeon).", "r²SCAN single point with band energies (40 atoms, 3×3×3 k-mesh, bands at 6 k-points): 12 s on 16 vCPUs (AMD EPYC).", "G₀W₀@r²SCAN quasiparticle energies without the basis correction, with their ground state (40 atoms, 12 k-points, 1,205 bands, 100 eV screening cutoff): 5.2 min on 4 vCPUs (Intel Xeon).", "G₀W₀@r²SCAN quasiparticle energies with the basis correction, with their ground state (40 atoms, 12 k-points, 867 bands, 101 eV screening cutoff): 6.5 min on 4 vCPUs (Intel Xeon).", "r²SCAN+SOC single point with band energies (40 atoms, 3×3×3 k-mesh, with a search for the band edges over many further k-points): 68 s on 16 vCPUs (AMD EPYC).", "r²SCAN single point with band energies (40 atoms, 3×3×3 k-mesh, bands at 1 k-point): 10 s on 16 vCPUs (AMD EPYC).", "Together these used 2.6 vCPU-hours."]}}